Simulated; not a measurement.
{"formula": "ZrAgAu", "space_group": "P-6m2", "property": "plasma frequency and Fermi velocity", "method": {"name": "r²SCAN", "program": "The DFT code and BoltzTraP2 26.3.1", "known_error": "In our tests on 28 metals, its plasma frequencies missed the measured ones by 13% in the median and were mostly too high, most of all in the magnets Fe and FeSn, at 1.7 and 2.6 times the measured."}, "notes": ["BoltzTraP2 interpolated the bands from 288 irreducible k-points. The sums over the Fermi surface are at 300 K, without spin–orbit coupling. The plasma frequency is Drude's, unscreened. All electrons are taken to have one mean free path λ, which isn't calculated. Correlations that make electrons heavier are left out."], "structure": {"cell": {"a": 4.724, "c": 2.874}, "sites": [["Zr", "1a", 0, 0, 0], ["Ag", "1d", "1/3", "2/3", 0.5], ["Au", "1f", "2/3", "1/3", 0.5]], "relaxed_in": "r²SCAN", "starting_structure": "a calculated one from the Alexandria database"}, "values": {"plasma_frequency_eV": 5.28, "rms_fermi_velocity_1e5_m_per_s": 5.56, "resistivity_times_mean_free_path_1e-16_ohm_m2": 10.4, "lowest_plasma_frequency_eV": 4.83, "highest_plasma_frequency_eV": 6.08, "resistivity_times_mean_free_path_along_best_axis_1e-16_ohm_m2": 7.95, "resistivity_times_mean_free_path_along_worst_axis_1e-16_ohm_m2": 12.3}, "ground_state": {"method": "r²SCAN", "program": "dft", "energy_above_hull_meV_per_atom": 65, "magnetic_order": "none"}, "notes_on_the_results": {"notes": ["The plasma frequency is 4.83 eV in the ab plane and 6.08 along c, with a root mean square of 5.28. On their own k-mesh, these sums have 0.64 states per eV and atom at the Fermi level.", "The resistivity times λ is 12.3 × 10⁻¹⁶ Ω m² in the ab plane and 7.95 along c, with a harmonic mean of 10.4."]}, "run_times": {"this_property": ["r²SCAN single point with band energies, 3 runs (3 atoms, 1,134 k-points): from 13 s (bands at 126 k-points) to 23 s (bands at 320 k-points) on 4 vCPUs (Intel Xeon), summing to 55 s.", "BoltzTraP2, band interpolation and Boltzmann transport, 2 runs (3 atoms, 3 bands): 7 s (126 irreducible k-points) and 7 s (288 irreducible k-points) on 4 vCPUs (Intel Xeon).", "Together these used 4.6 vCPU-minutes."]}}